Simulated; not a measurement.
{"formula": "La3AsNS", "space_group": "P2_1/m", "property": "optical response and colour of a metal", "method": {"name": "r²SCAN+rVV10", "program": "dft", "known_error": "In our tests on 21 metals, its reflectance near 633 nm missed the measured one by 4 percentage points in the median, but by 19 to 28 in copper, TiN and AuAl₂, and in an earlier test by 38 in VN."}, "notes": ["The spectrum is that of independent particles, without local fields or spin–orbit coupling. The free electrons' damping isn't calculated, but taken as 0.1 eV. The transitions between bands are smeared by 0.1 eV, and their lifetimes, which would smooth peaks and dips, are left out.", "A reflectance is a flat surface's at normal incidence, and the colour is that of its mirror reflection in daylight. They and ε are means over polarisations. The film is free-standing and has that mean ε, and the sunlight is AM1.5G. The sphere is far smaller than the wavelength, and a value for a range is a mean over photon energy.", "r²SCAN+rVV10 misplaces the f levels of La, so the transitions from or to them are unreliable.", "The lowest plasmon is taken as the first energy at which ε₁ rises through zero with an ε₂ under 2, or under 5 if that zero is sharp. The strongest peak of energy loss can lie far higher. Over 8 eV ε₁ often grazes zero, so the plasmon can be many eV wide, and another zero could have counted. Its energy hasn't been tested against measurement."], "values": {"unscreened_plasma_energy_of_free_electrons_eV": 2.18, "least_unscreened_plasma_energy_over_polarisations_eV": 1.79, "polarisation_of_plasmon_and_onset": "in the direction in which the crystal conducts best", "lowest_plasmon_eV": 12.24, "interband_onset_eV": null, "reflectance_percent": {"450 nm": 29, "550 nm": 26, "633 nm": 24, "650 nm": 24}, "permittivity_at_633_nm": {"ε1": 6.8, "ε2": 3.8}, "interband_ε2": {"0.5 eV": 6.5, "0.75 eV": 9.8, "1 eV": 5.1, "1.25 eV": 3.6, "1.5 eV": 3.6, "2 eV": 3.8, "3 eV": 5.7, "5 eV": 7.4}, "colour_CIELAB": {"L*": 58, "a*": -2, "b*": -4, "C*": 4}, "sunlight_absorbed_by_an_opaque_piece_percent": 73, "daylight_through_a_10_nm_film_percent": 59, "width_of_hyperbolic_range_eV": 0.0, "absorption_of_a_small_sphere_in_water_um2_per_um3": {"400 to 700 nm": 10, "700 to 1350 nm": 7.5}, "mean_interband_ε2_from_800_to_2500_nm": 5.9}, "structure": {"cell": {"a": 8.645, "b": 4.15, "c": 9.322, "beta": 101.08}, "sites": [["La", "2e", 0.0849, 0.25, 0.3247], ["La", "2e", 0.3239, 0.25, 0.9857], ["La", "2e", 0.597, 0.25, 0.3465], ["As", "2e", 0.676, 0.25, 0.7054], ["N", "2e", 0.5927, 0.25, 0.105], ["S", "2e", 0.1503, 0.25, 0.643]], "relaxed_in": "r²SCAN+rVV10", "starting_structure": "a calculated one from the Alexandria database"}, "ground_state": {"method": "r²SCAN+rVV10", "program": "dft", "energy_above_hull_meV_per_atom": 126, "magnetic_order": "none"}, "notes_on_the_results": {"notes": ["The free electrons' plasma energy is 2.18 eV (2.4 along b, 2.3 perpendicular to the bc plane and 1.8 along c). The plasmon is given for light polarised in the direction in which the crystal conducts best. That polarisation's ε₁ first rises through zero at 0.72 eV, but with an ε₂ of 9.7 that is too damped to count as a plasmon. The lowest zero that is sharp, or has little loss, is the plasmon at 12.24 eV.", "Up to 8 eV, the mean ε₂ of the transitions between bands has local peaks of 10 at 0.7 eV and 7.7 at 5.8 eV. For light polarised in the direction in which the crystal conducts best, the ε₂ of the transitions between bands is already over 1 at 0.3 eV, the lowest energy that is looked at, so no onset is given. A clear window, in which it stays under 1 just above the plasmon, is looked for only where the plasmon lies under 5 eV.", "At 633 nm, depending on the polarisation, the reflectance runs from 22 to 25%, a contrast of 4 points by the unrounded values.", "Between 0.5 and 5 eV, a small sphere of it in water absorbs with its most prominent peak at 0.96 eV, where its cross-section for each volume is 12 μm² per μm³ and ε is −0.32 + 4.4i for the polarisation that absorbs most. By 5 eV that cross-section has risen further, to 40. The sphere's plasmon needs ε₁ near −3.5 and a small ε₂.", "From 5.95 eV to 7.13 eV, ε₁ is negative for one polarisation and positive for another, and that is the widest of several such stretches. But to count as hyperbolic it has to be larger in size than ε₂ in both, and no such range is 0.05 eV wide. Within that stretch it comes nearest at 6.20 eV, where ε is −0.85 + 6.4i along b and 1.3 + 6.1i at 48° from c."]}, "run_times": {"this_property": ["r²SCAN+rVV10 single point with independent-particle optics (12 atoms, 180 k-points, 223 bands, k·p interpolation between the k-points): 72 s on 16 vCPUs (AMD EPYC)."]}}